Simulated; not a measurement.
{"formula": "Sn4SbSeS2", "space_group": "P2/m", "property": "Mössbauer parameters", "of": {"nucleus": "121Sb"}, "method": {"name": "r²SCAN+rVV10", "program": "dft", "known_error": "In our tests its isomer shifts missed 16 measured ones by 0.5 mm/s on average, and its quadrupole couplings missed 83 measured ones of various elements, three of them Sb's, by 10% in the median."}, "notes": ["The parameters are for atoms at rest. Velocities are for the γ ray of 37.13 keV. The coupling is eQVzz, for the ground level's tabulated quadrupole moment Q of −543 mb (Stone, IAEA, INDC(NDS)-0833, 2021).", "The isomer shift is against InSb, from the density at the nucleus by a straight line that is fitted to the measured shifts of 16 sites. In our tests that line put InSb itself at +0.47 mm/s, and not at zero. How well it ranks similar crystals hasn't been tested.", "Spin–orbit coupling is left out, which can move the gradients at and beside Sn and Sb. In our tests it moved some heavy elements' by next to nothing, and Bi's in Bi₂Se₃ by over half."], "caution": "Some of these results are doubtful; see the notes after them.", "values": {"sites": {"Sb": {"isomer_shift_mm_per_s": -0.11, "quadrupole_coupling_mm_per_s": -1.54, "Vzz_1e21_V_per_m2": 3.52, "asymmetry": 0.09, "Vzz_axis": "at 45° to its shortest bond (to Sn)"}}}, "structure": {"cell": {"a": 7.183, "b": 4.189, "c": 7.254, "beta": 110.03}, "sites": [["Sn", "2m", 0.2614, 0, 0.7523], ["Sn", "2n", 0.2623, 0.5, 0.2551], ["Sb", "1a", 0, 0, 0], ["Se", "1f", 0, 0.5, 0.5], ["S", "1e", 0.5, 0.5, 0], ["S", "1g", 0.5, 0, 0.5]], "relaxed_in": "r²SCAN+rVV10", "starting_structure": "a calculated one from the Alexandria database"}, "ground_state": {"method": "r²SCAN+rVV10", "program": "dft", "energy_above_hull_meV_per_atom": 110, "magnetic_order": "none"}, "notes_on_the_results": {"notes": ["At Sb, a coarser mesh of k-points changes the quadrupole coupling by 0.18 mm/s.", "By Löwdin's projections, Sb's valence shell holds 1.58 s and 3.53 p electrons, of which the p orbital along the axis of Vzz holds 1.16 electrons, and the two across it 1.19 each on average. These counts move charge from anions to cations, so they compare only between sites with like neighbours, and to about 0.03 electron. In our tests an imbalance of under 0.2 electron followed the gradient poorly. In a few test crystals an s electron was worth about −19 mm/s of shift, and a p electron +1."]}, "run_times": {"this_property": ["r²SCAN+rVV10 single point with electric field gradients, 2 runs (8 atoms): 18 s (972 k-points) and 36 s (1,920 k-points) on 16 vCPUs.", "r²SCAN+rVV10 single point (8 atoms, 420 k-points): 28 s on 16 vCPUs (Intel Xeon).", "Together these used 22 vCPU-minutes."]}}